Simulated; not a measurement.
{"formula": "Li2BiIrO6", "space_group": "R3", "property": "relaxed structure and formation energy", "method": {"name": "r²SCAN", "program": "dft", "known_error": "On oxides and halides in our tests, it missed measured formation enthalpies by 0.07 eV per atom and volumes by 1% on average. Its competing phases and elements may have used any of our builds. Put on one zero, their energies agreed within 0.13 meV per atom in nine of ten, but about one magnetic run in fifty ended in another state."}, "notes": ["A learned potential took the relaxation's first steps, and DFT finished it. No distortion of lower symmetry was looked for, except any that an order of spins or orbitals brings, so the crystal may be unstable against one.", "The values with spin–orbit coupling rest on a further run, with no atom moved and the spins started along c. All the others leave it out. In our tests on four compounds of Pb, formation energies lay 0.12 eV per atom below measured enthalpies on average without the coupling, and 0.03 below with it.", "The hull is built from a list of measured and predicted phases of these elements, in the same method. Most of those were relaxed by a learned potential and then loosely by DFT, which in a few left the potential's cell as it was.", "In our tests the cohesive energies of 22 transition metals missed by 0.4 eV per atom on average, and a compound carries its elements' errors in proportion.", "Without spin–orbit coupling, which lowers free atoms of Tl, Pb, Bi and Po, the cohesive energy is too high.", "A label such as Li1 counts that element's sites, in the structure's order.", "The formation energy is relative to bcc Li, rhombohedral Bi, fcc Ir and O₂ molecules.", "Our list of phases has no other structure of this formula, so none was compared.", "The magnetic orders were compared without spin–orbit coupling, which is strong on Ir, and can change which is lowest.", "r²SCAN can choose the wrong magnetic order, or give one to a crystal that really has none."], "caution": "Some of these results are doubtful; see the notes after them.", "structure": {"cell": {"a": 5.206, "c": 13.912}, "sites": [["Li", "3a", 0, 0, 0], ["Li", "3a", 0, 0, 0.498], ["Bi", "3a", 0, 0, 0.2147], ["Ir", "3a", 0, 0, 0.7057], ["O", "9b", 0.0183, 0.3244, 0.7753], ["O", "9b", 0.0165, 0.7185, 0.616]], "relaxed_in": "r²SCAN", "before_relaxation": {"source": "a calculated one from the Alexandria database", "space_group": "R3", "cell": {"a": 5.313, "c": 14.166}, "sites": [["Li", "3a", 0, 0, 0], ["Li", "3a", 0, 0, 0.4992], ["Bi", "3a", 0, 0, 0.2154], ["Ir", "3a", 0, 0, 0.7058], ["O", "9b", 0.0133, 0.3171, 0.7755], ["O", "9b", 0.0181, 0.7219, 0.6177]]}}, "values": {"formation_energy_eV_per_atom": -1.283, "energy_above_hull_meV_per_atom": 43, "cohesive_energy_eV_per_atom": 4.24, "band_gap_eV": 0.06, "gap_is_direct": false, "least_direct_gap_eV": 0.14, "density_g_per_cm3": 7.8, "volume_Å3_per_atom": 10.89, "magnetic_order": "ferromagnetic", "kind_of_order_is_decided_in_this_method": true, "net_moment_μB_per_formula_unit": 2.0, "formation_energy_with_spin_orbit_eV_per_atom": -1.246, "band_gap_with_spin_orbit_eV": 0.0, "dimensions_of_bonding": 3, "is_polar": true, "nearest_neighbours_Å": {"Ir–O": 1.91, "Li–O": 1.93, "Bi–O": 2.14}, "neighbours": {"Li1": "6 O (3 at 1.93 and 3 at 2.29 Å) [LiO₆ octahedron, uneven bonds, angles 77 to 107°]", "Li2": "6 O (3 at 2.01 and 3 at 2.23 Å) [LiO₆ octahedron, uneven bonds, angles 72 to 106°]", "Bi": "6 O (3 at 2.14 and 3 at 2.26 Å) [BiO₆ octahedron, angles 82 to 102°]", "Ir": "6 O (3 at 1.91 and 3 at 1.96 Å) [IrO₆ octahedron, angles 84 to 96°]", "O1": "1 Ir at 1.91 Å, 2 Li at 2.01 and 2.29 Å and 1 Bi at 2.26 Å", "O2": "2 Li at 1.93 and 2.23 Å, 1 Ir at 1.96 Å and 1 Bi at 2.14 Å"}, "shortest_distances_of_other_pairs_Å": {"Li–Ir": 2.89, "Li–Bi": 2.99, "Bi–Ir": 3.72, "Li–Li": 3.78}, "lowest_mixture_of_other_formulas": [{"formula": "Li4IrO5", "space_group": "P-1", "share_of_atoms": 0.5, "formation_energy_eV_per_atom": -1.69, "structure_is_by_analogy": true}, {"formula": "Bi3IrO7", "space_group": "P-1", "share_of_atoms": 0.275, "formation_energy_eV_per_atom": -1.172, "structure_is_by_analogy": true}, {"formula": "Bi3Ir3O11", "space_group": "Pn-3", "share_of_atoms": 0.142, "formation_energy_eV_per_atom": -1.102, "structure_is_from": "the Materials Project"}, {"formula": "O2", "space_group": "C2/m", "share_of_atoms": 0.083, "formation_energy_eV_per_atom": -0.028, "structure_is_from": "the Materials Project"}], "energy_above_that_mixture_meV_per_atom": 43}, "notes_on_the_results": {"notes": ["Through its 6 O, Li1 shares a face with 1 Bi, edges with 3 Ir, and corners with 6 Li (Li–O–Li 123 to 133°) and 3 Bi. Through its 6 O, Li2 shares a face with 1 Ir, edges with 3 Bi, and corners with 6 Li (Li–O–Li 123 to 133°) and 3 Ir. Through its 6 O, Bi shares a face with 1 Li, edges with 3 Li, and corners with 3 Li and 6 Ir. Through its 6 O, Ir shares a face with 1 Li, edges with 3 Li, and corners with 3 Li and 6 Bi.", "The band gap is indirect, from a point near k = (0.25, −0.08, 0.11) to a point near k = (0.58, −0.17, 0.05). Both edges of the gap belong to the minority spin. The least direct gap within one spin lies at a point near k = (0.27, −0.08, 0.11). Here k is in the reciprocal axes of the conventional cell.", "With spin–orbit coupling it has no gap, as the valence and conduction bands, of both spins together, touch.", "Without a U, the gap in r²SCAN of a compound with moments on an open d shell can be several times too narrow."]}, "run_times": {"relaxation_and_ground_state": ["The learned potential PET-MAD, first guess at the structure, which DFT may not use (10 atoms): 14 s on 4 vCPUs (AMD EPYC).", "r²SCAN single point, 6 runs (10 atoms): from 12 s (98 k-points, spin-polarised) to 26 s (7×7×7 k-mesh, spin-polarised) on 4 vCPUs (Intel Xeon), summing to 1.8 min.", "r²SCAN single point, 7 runs (spin-polarised): from 8 s (20 atoms, 98 k-points, light settings) to 4.3 min (40 atoms, 252 k-points) on 16 vCPUs (Intel Xeon), summing to 8.2 min.", "r²SCAN relaxation, 3 runs (spin-polarised): from 28 s (10 atoms, 7×7×7 k-mesh, 9 steps) to 3.0 min (40 atoms, 98 k-points, 7 steps) on 16 vCPUs (Intel Xeon), summing to 4.6 min.", "r²SCAN single point with band energies, 3 runs (10 atoms, 7×7×7 k-mesh, spin-polarised): from 10 s (bands at 47 k-points) to 21 s (bands at 175 k-points) on 16 vCPUs (Intel Xeon), summing to 43 s.", "r²SCAN single point with band energies (10 atoms, 5×5×5 k-mesh, bands at 17 k-points, spin-polarised): 23 s on 4 vCPUs (Intel Xeon).", "r²SCAN+SOC single point with band energies (10 atoms, 5×5×5 k-mesh, bands at 17 k-points): 14 s on 16 vCPUs (Intel Xeon).", "Together these used 3.8 vCPU-hours."]}}